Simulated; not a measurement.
{"formula": "CaFe6Al6", "space_group": "Immm", "property": "plasma frequency and Fermi velocity", "method": {"name": "r²SCAN", "program": "The DFT code and BoltzTraP2 26.3.1", "known_error": "In our tests on 28 metals, its plasma frequencies missed the measured ones by 13% in the median and were mostly too high, most of all in the magnets Fe and FeSn, at 1.7 and 2.6 times the measured."}, "notes": ["BoltzTraP2 interpolated the bands from 4508 irreducible k-points. The sums over the Fermi surface are at 300 K, without spin–orbit coupling. The plasma frequency is Drude's, unscreened. All electrons are taken to have one mean free path λ, which isn't calculated. Correlations that make electrons heavier are left out.", "These are the figures of the magnetic order that is given, and can change much with that order.", "The remaining notes are on the crystal's structure and ground state.", "r²SCAN puts the magnetic metals Cr, Fe and Co too low in energy beside many of their compounds, so one that has been made can seem unstable, most of all where that element is among its competing phases.", "r²SCAN can give a metal moments that are too large, or that the real one lacks, and can choose the wrong order."], "structure": {"cell": {"a": 4.977, "b": 8.593, "c": 8.639}, "sites": [["Ca", "2a", 0, 0, 0], ["Fe", "4h", 0, 0.2571, 0.5], ["Fe", "8k", 0.25, 0.25, 0.25], ["Al", "4g", 0, 0.3339, 0], ["Al", "4i", 0, 0, 0.3461], ["Al", "4j", 0.5, 0, 0.1931]], "relaxed_in": "r²SCAN", "starting_structure": "a calculated one from the Alexandria database"}, "values": {"plasma_frequency_eV": 3.36, "rms_fermi_velocity_1e5_m_per_s": 3.67, "resistivity_times_mean_free_path_1e-16_ohm_m2": 18.7, "lowest_plasma_frequency_eV": 2.47, "highest_plasma_frequency_eV": 4.6, "resistivity_times_mean_free_path_along_best_axis_1e-16_ohm_m2": 10.9, "resistivity_times_mean_free_path_along_worst_axis_1e-16_ohm_m2": 29.7, "spin_polarisation_of_current_percent": 50}, "ground_state": {"method": "r²SCAN", "program": "dft", "energy_above_hull_meV_per_atom": 31, "magnetic_order": "ferromagnetic"}, "notes_on_the_results": {"notes": ["The plasma frequency is 4.60 eV along b, 2.54 along a and 2.47 along c, with a root mean square of 3.36.", "The resistivity times λ is 10.9 × 10⁻¹⁶ Ω m² along b, 28.0 along c and 29.7 along a, with a harmonic mean of 18.7.", "The mean plasma frequency is 2.91 eV for the majority spin and 1.67 eV for the minority spin, which add in squares. In these sums the two spins have 0.21 and 0.25 states per eV and atom, with root-mean-square velocities of 4.71 and 2.48 × 10⁵ m/s. With one relaxation time, the current's spin polarisation is 50%, in favour of the majority spin."]}, "run_times": {"this_property": ["r²SCAN single point with band energies, 19 runs (13 atoms, 500 k-points, spin-polarised): from 22 s (bands at 72 k-points) to 40 s (bands at 501 k-points) on 16 vCPUs (AMD EPYC), summing to 10 min.", "BoltzTraP2, band interpolation and Boltzmann transport, 4 runs (13 atoms): from 7 s (15 bands, 72 irreducible k-points) to 16 s (15 bands, 1,245 irreducible k-points) on 4 vCPUs (AMD EPYC), summing to 41 s.", "BoltzTraP2, band interpolation and Boltzmann transport (13 atoms, 15 bands, 4,508 irreducible k-points): 2.8 min on 32 vCPUs (AMD EPYC).", "Together these used 4.3 vCPU-hours."]}}